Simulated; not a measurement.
{"series": "Ions by the loss of O from CoOClₙ, in the gas", "what_changes": "the number of Cl ligands, n", "about": "These values are gathered from the members' own records, and the series may have further members that aren't given here. A pair of members is compared in the methods that have both. The methods disagree on it if two put it in opposite orders, each by more than any stated margin, and it's otherwise too close to tell if one is within that margin. Signs are counted likewise. A percentage is null where the mean size is within the margin. Agreement between methods doesn't show that they're right.", "quantities": [{"quantity": "the threshold at 0 K of dissociative attachment, with the electron on what is lost, in eV", "methods_and_checks": ["A threshold is the least energy that an electron has to bring for the parts at rest, with no barrier or resonance calculated, and a negative one means that the step gives out energy. Single points in PySCF, in a triple-zeta basis with diffuse functions (quadruple zeta for CCSD(T)), on ωB97X-D3(BJ) structures, with a shared spin–orbit shift and, unless the value is vertical, zero-point energy. A member may never have been made. Each ion has the lowest form that any start reached. Other isomers weren't searched for, and may lie lower. Thresholds of attachment aren't checked against measurements."], "members": [{"member": "e⁻ + CoO → Co + O⁻", "note": "ωB97M-V is 0.51 eV from CCSD(T) for this value, so the main value is unsure. In the reference determinant of B2GP-PLYP-D3(BJ), CoO is a mixture of spins (⟨S²⟩ is 4.24, against 3.75 for a pure quartet), which makes B2GP-PLYP-D3(BJ) less sure.", "ωB97M-V": 2.59, "PBE0-D3(BJ)": 2.53, "r²SCAN-D4": 3.01, "B2GP-PLYP-D3(BJ)": 1.98, "CCSD(T)": 3.1}, {"member": "e⁻ + CoOCl → CoCl + O⁻", "note": "ωB97M-V is 0.79 eV from CCSD(T) for this value, so the main value is unsure. In the reference determinant of CCSD(T), CoCl is a mixture of spins (⟨S²⟩ is 2.62, against 2.00 for a pure triplet), which makes CCSD(T) and B2GP-PLYP-D3(BJ) less sure. Its own record has more doubts.", "ωB97M-V": 2.39, "PBE0-D3(BJ)": 2.78, "r²SCAN-D4": 3.3, "B2GP-PLYP-D3(BJ)": 3.45, "CCSD(T)": 3.18}, {"member": "e⁻ + CoOCl2 → CoCl2 + O⁻", "note": "ωB97M-V is 0.79 eV from CCSD(T) for this value, so the main value is unsure. CCSD(T) is unsure, since its triples move it by 0.95 eV for this value.", "ωB97M-V": -0.18, "PBE0-D3(BJ)": 0.3, "r²SCAN-D4": 1.39, "B2GP-PLYP-D3(BJ)": -0.34, "CCSD(T)": 0.61}], "agreement": {"margin": 0.05, "all methods": {"on_each_member's_sign": {"agree": 2, "disagree": 1}, "on_each_pair's_order": {"agree": 2, "disagree": 1}}, "PBE0-D3(BJ) against ωB97M-V": {"on_each_member's_sign": {"agree": 2, "disagree": 1}, "on_each_pair's_order": {"agree": 2, "disagree": 1}, "mean_difference": 0.27, "mean_absolute_difference_as_percent_of_the_mean_size": 18.0, "mean_absolute_difference_in_changes_between_members_as_percent_of_their_mean_size": 19.5}, "r²SCAN-D4 against ωB97M-V": {"on_each_member's_sign": {"agree": 2, "disagree": 1}, "on_each_pair's_order": {"agree": 2, "disagree": 1}, "mean_difference": 0.967, "mean_absolute_difference_as_percent_of_the_mean_size": 56.2, "mean_absolute_difference_in_changes_between_members_as_percent_of_their_mean_size": 41.5}, "B2GP-PLYP-D3(BJ) against ωB97M-V": {"on_each_member's_sign": {"agree": 3, "disagree": 0}, "on_each_pair's_order": {"agree": 2, "disagree": 1}, "mean_difference": 0.0967, "mean_absolute_difference_as_percent_of_the_mean_size": 35.5, "mean_absolute_difference_in_changes_between_members_as_percent_of_their_mean_size": 60.3}, "CCSD(T) against ωB97M-V": {"on_each_member's_sign": {"agree": 2, "disagree": 1}, "on_each_pair's_order": {"agree": 2, "disagree": 1}, "mean_difference": 0.697, "mean_absolute_difference_as_percent_of_the_mean_size": 40.5, "mean_absolute_difference_in_changes_between_members_as_percent_of_their_mean_size": 10.1}}}, {"quantity": "the threshold at 0 K of dissociative ionisation, in eV", "methods_and_checks": ["A threshold is the least energy that an electron has to bring for the parts at rest, with no barrier or resonance calculated, and a negative one means that the step gives out energy. Single points in PySCF, in a triple-zeta basis with diffuse functions (quadruple zeta for CCSD(T)), on ωB97X-D3(BJ) structures, with a shared spin–orbit shift and, unless the value is vertical, zero-point energy. A member may never have been made. Each ion has the lowest form that any start reached. Other isomers weren't searched for, and may lie lower. The check that follows covers only the members that are marked as within it. On 16 measured thresholds of dissociative ionisation (of halomethanes, three hydrides and three carbonyls), ωB97M-V is off by a mean of 0.25 eV (2.1%), which passes the limit of 3% that was set beforehand, as do its trends."], "members": [{"member": "e⁻ + CoO → Co⁺ + O + 2 e⁻", "note": "ωB97M-V is 0.58 eV from CCSD(T) for this value, so the main value is unsure. CCSD(T) is unsure, since its triples move it by 0.93 eV for this value. Its own record has more doubts.", "ωB97M-V": 11.31, "PBE0-D3(BJ)": 11.52, "r²SCAN-D4": 12.48, "B2GP-PLYP-D3(BJ)": 10.78, "CCSD(T)": 11.89}, {"member": "e⁻ + CoOCl → CoCl⁺ + O + 2 e⁻", "note": "ωB97M-V is 0.52 eV from CCSD(T) for this value, so the main value is unsure. CCSD(T) is unsure, since its triples move it by 0.72 eV for this value.", "ωB97M-V": 12.6, "PBE0-D3(BJ)": 12.74, "r²SCAN-D4": 13.49, "B2GP-PLYP-D3(BJ)": 13.09, "CCSD(T)": 13.12}, {"member": "e⁻ + CoOCl2 → CoCl2⁺ + O + 2 e⁻", "note": "ωB97M-V is 0.50 eV from CCSD(T) for this value, so the main value is unsure. CCSD(T) is unsure, since its triples move it by 0.71 eV for this value.", "ωB97M-V": 12.11, "PBE0-D3(BJ)": 12.06, "r²SCAN-D4": 12.84, "B2GP-PLYP-D3(BJ)": 11.66, "CCSD(T)": 12.62}], "agreement": {"margin": 0.05, "all methods": {"on_each_member's_sign": {"agree": 3, "disagree": 0}, "on_each_pair's_order": {"agree": 3, "disagree": 0}}, "PBE0-D3(BJ) against ωB97M-V": {"on_each_member's_sign": {"agree": 3, "disagree": 0}, "on_each_pair's_order": {"agree": 3, "disagree": 0}, "mean_difference": 0.1, "mean_absolute_difference_as_percent_of_the_mean_size": 1.1, "mean_absolute_difference_in_changes_between_members_as_percent_of_their_mean_size": 20.2}, "r²SCAN-D4 against ωB97M-V": {"on_each_member's_sign": {"agree": 3, "disagree": 0}, "on_each_pair's_order": {"agree": 3, "disagree": 0}, "mean_difference": 0.93, "mean_absolute_difference_as_percent_of_the_mean_size": 7.7, "mean_absolute_difference_in_changes_between_members_as_percent_of_their_mean_size": 34.1}, "B2GP-PLYP-D3(BJ) against ωB97M-V": {"on_each_member's_sign": {"agree": 3, "disagree": 0}, "on_each_pair's_order": {"agree": 3, "disagree": 0}, "mean_difference": -0.163, "mean_absolute_difference_as_percent_of_the_mean_size": 4.1, "mean_absolute_difference_in_changes_between_members_as_percent_of_their_mean_size": 79.1}, "CCSD(T) against ωB97M-V": {"on_each_member's_sign": {"agree": 3, "disagree": 0}, "on_each_pair's_order": {"agree": 3, "disagree": 0}, "mean_difference": 0.537, "mean_absolute_difference_as_percent_of_the_mean_size": 4.5, "mean_absolute_difference_in_changes_between_members_as_percent_of_their_mean_size": 5.4}}}, {"quantity": "the threshold at 0 K of dissociative attachment, with the electron on what remains, in eV", "methods_and_checks": ["A threshold is the least energy that an electron has to bring for the parts at rest, with no barrier or resonance calculated, and a negative one means that the step gives out energy. Single points in PySCF, in a triple-zeta basis with diffuse functions (quadruple zeta for CCSD(T)), on ωB97X-D3(BJ) structures, with a shared spin–orbit shift and, unless the value is vertical, zero-point energy. A member may never have been made. Each ion has the lowest form that any start reached. Other isomers weren't searched for, and may lie lower. Thresholds of attachment aren't checked against measurements."], "members": [{"member": "e⁻ + CoO → Co⁻ + O", "note": "ωB97M-V is 0.36 eV from CCSD(T) for this value, so the main value is unsure. In the reference determinant of B2GP-PLYP-D3(BJ), CoO is a mixture of spins (⟨S²⟩ is 4.24, against 3.75 for a pure quartet), which makes B2GP-PLYP-D3(BJ) less sure.", "ωB97M-V": 3.06, "PBE0-D3(BJ)": 3.03, "r²SCAN-D4": 3.59, "B2GP-PLYP-D3(BJ)": 2.49, "CCSD(T)": 3.43}, {"member": "e⁻ + CoOCl → CoCl⁻ + O", "note": "ωB97M-V is 0.49 eV from CCSD(T) for this value, so the main value is unsure.", "ωB97M-V": 2.5, "PBE0-D3(BJ)": 2.69, "r²SCAN-D4": 3.22, "B2GP-PLYP-D3(BJ)": 3.12, "CCSD(T)": 2.99}, {"member": "e⁻ + CoOCl2 → CoCl2⁻ + O", "note": "ωB97M-V is 0.76 eV from CCSD(T) for this value, so the main value is unsure. CCSD(T) is unsure, since its triples move it by 0.88 eV for this value. Its own record has more doubts.", "ωB97M-V": -1.24, "PBE0-D3(BJ)": -0.76, "r²SCAN-D4": 0.36, "B2GP-PLYP-D3(BJ)": -1.66, "CCSD(T)": -0.48}], "agreement": {"margin": 0.05, "all methods": {"on_each_member's_sign": {"agree": 2, "disagree": 1}, "on_each_pair's_order": {"agree": 2, "disagree": 1}}, "PBE0-D3(BJ) against ωB97M-V": {"on_each_member's_sign": {"agree": 3, "disagree": 0}, "on_each_pair's_order": {"agree": 3, "disagree": 0}, "mean_difference": 0.213, "mean_absolute_difference_as_percent_of_the_mean_size": 10.3, "mean_absolute_difference_in_changes_between_members_as_percent_of_their_mean_size": 11.9}, "r²SCAN-D4 against ωB97M-V": {"on_each_member's_sign": {"agree": 2, "disagree": 1}, "on_each_pair's_order": {"agree": 3, "disagree": 0}, "mean_difference": 0.95, "mean_absolute_difference_as_percent_of_the_mean_size": 41.9, "mean_absolute_difference_in_changes_between_members_as_percent_of_their_mean_size": 24.9}, "B2GP-PLYP-D3(BJ) against ωB97M-V": {"on_each_member's_sign": {"agree": 3, "disagree": 0}, "on_each_pair's_order": {"agree": 2, "disagree": 1}, "mean_difference": -0.123, "mean_absolute_difference_as_percent_of_the_mean_size": 23.7, "mean_absolute_difference_in_changes_between_members_as_percent_of_their_mean_size": 27.7}, "CCSD(T) against ωB97M-V": {"on_each_member's_sign": {"agree": 3, "disagree": 0}, "on_each_pair's_order": {"agree": 3, "disagree": 0}, "mean_difference": 0.54, "mean_absolute_difference_as_percent_of_the_mean_size": 23.8, "mean_absolute_difference_in_changes_between_members_as_percent_of_their_mean_size": 9.1}}}]}